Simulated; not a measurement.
{"formula": "RuPS", "space_group": "P2_1/c", "property": "spin–orbit splittings at the band edges", "method": {"name": "r²SCAN with spin–orbit coupling", "program": "dft", "known_error": "In our tests on 11 semiconductors with no atom heavier than tellurium, r²SCAN's split-off energies were typically 5% under the measured ones (in Carrier and Wei, arXiv:cond-mat/0403409), while its gaps are usually too narrow, and its spin splittings have had only one test against measurement (Sakano et al., arXiv:1205.3005)."}, "notes": ["The bands, and so the gap, were made self-consistent with spin–orbit coupling, with no atom moved.", "The crystal has an inversion, which with time reversal keeps every level twofold, so no band's spins are split.", "Coordinates of k are in the reciprocal axes of the conventional cell."], "caution": "The crystal's structure or ground state is in some doubt; see the notes after the results.", "values": {"r²SCAN_gap_without_the_coupling_eV": 0.69, "r²SCAN_gap_with_the_coupling_eV": 0.68, "valence_top_at": "zone-boundary point k = (0.5, 0, 0)", "conduction_bottom_at": "Γ", "valence_spin_splitting_meV": 0, "valence_spin_splitting_coefficient_α_eV_Å": 0, "conduction_spin_splitting_meV": 0, "conduction_spin_splitting_coefficient_α_eV_Å": 0}, "structure": {"cell": {"a": 5.747, "b": 5.773, "c": 5.812, "beta": 110.69}, "sites": [["Ru", "4e", 0.226, 0.0024, 0.2073], ["P", "4e", 0.349, 0.1217, 0.6278], ["S", "4e", 0.1645, 0.6212, 0.3091]], "relaxed_in": "r²SCAN", "starting_structure": "a calculated one from the Materials Project"}, "ground_state": {"method": "r²SCAN", "program": "dft", "energy_above_hull_meV_per_atom": 92, "magnetic_order": "none"}, "notes_on_the_results": {"notes": ["Without the coupling, neither edge is a threefold level that lies clear of the other bands, so no split-off energy is given.", "The remaining notes are on the crystal's structure and ground state.", "The crystal lies 92 meV per atom above another structure of this formula, one from our own calculations in space group P2_1/c too but with its atoms arranged differently.", "At its size, the gap in r²SCAN is typically 20 to 40% too narrow, by our tests, and can be under half the real one."]}, "run_times": {"this_property": ["r²SCAN+SOC single point with band energies (12 atoms, 90 k-points, with a search for the band edges over many further k-points): 2.3 min on 16 vCPUs (AMD EPYC)."]}}